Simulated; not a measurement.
{"series": "Quadrupole couplings: oxygen vacancies in amorphous In–Ga oxide (In:Ga = 1:2)", "what_changes": "the site", "about": "These values are gathered from the members' own records, and the series may have further members that aren't given here. A pair of members is compared in the methods that have both. The methods disagree on it if two put it in opposite orders, each by more than any stated margin, and it's otherwise too close to tell if one is within that margin. Signs are counted likewise. A percentage is null where the mean size is within the margin. Agreement between methods doesn't show that they're right.", "quantities": [{"quantity": "the size of ⁷¹Ga's C_Q at the most changed metal within 4 Å at charge +2, in MHz", "methods_and_checks": ["Each run begins with a rough one in PBEsol, which in a charged cell gives a BRMIX warning, as it starts from neutral atoms. Every run is a single point at a structure that r²SCAN relaxed in our DFT code, in a cell that a learned potential had quenched. A defect's structure is a minimum from a search about one site. It needn't be the lowest there, nor its charge the stable one. The cell has one defect for about 100 O, and a uniform background cancels any charge. Its O are matched to the perfect film's by the least movement, which also names any vacant site, and a distance from the defect is from the nearest of that site and its H. r²SCAN and LAK are meta-GGAs, and HSE06 is a screened hybrid. A quadrupole coupling, as NMR sees it, is C_Q = eQV_zz/h, where V_zz is the largest principal value in size of the electric field gradient at the nucleus, with the atoms at rest and no spin. η is that tensor's asymmetry, from 0 to 1, and near 1 the sign of C_Q means little. Phys. 116, 1328, 2018), the last good to 8%. The cores are frozen, so their polarisation is left out. The atoms described are any H, any hydroxyl's O, the nearest metal to any H on metal and, where electrons are trapped, the nearby metal or pair of metals whose spheres gain most s electrons in r²SCAN. Beside an H, those must also match the metals that hold the electrons in our DFT code. If that leaves no O or no metal, the most changed one is added, which is that within 4 Å whose 1s level the defect moves most, up or down. In, Ga and Zn count as bonded to O within 2.65, 2.35 and 2.5 Å, and to H within 2.45, 2.2 and 2.25, and H to O within 1.3. Against PySCF's r²SCAN with all electrons in 11 small molecules, the gradients at In, Ga and Zn were on average 10 to 12% too small with the usual potentials, and 2 to 4% with semicore ones, which free the next s and p shells. With either they were about 4% too small at O, and 3% too large at H. In four cells of amorphous InGaZnO₄, semicore potentials raised In's by 10%, Ga's by 9% and Zn's by 4%. No value here is corrected for that. In five defects' cells with the usual potentials, a cutoff of 600 eV or four k-points moved an element's in r²SCAN by under 1% on average. No larger cell was tried, and no second code has repeated a film. Against seven measured couplings of Zn, Ga and O in crystalline oxides and hydroxides, r²SCAN's median miss was 20%, which misses our bar of 15%, LAK's 20% and HSE06's 18%. r²SCAN's were 20 to 26% too small at three Ga, 43% at the one Zn, and up to 17% too large at three O. With semicore potentials, which we tried afterwards, its median miss was 18%. We found none at In or H, or in a film."], "members": [{"member": "cell 1, site 135, Ga 43 (4 O)", "note": "Its form leaves a lasting rearrangement of the film. Its form lies over another that a wider search found at its site.", "r²SCAN": 29.5, "LAK": 29.5, "HSE06": 30.3}, {"member": "cell 1, site 135, from a later search, Ga 43 (4 O)", "r²SCAN": 29.2, "LAK": 29.2, "HSE06": 30.0}, {"note": "Its form leaves a lasting rearrangement of the film. Its form lies over another that a wider search found at its site.", "r²SCAN": 28.2, "LAK": 28.3}, {"note": "Its form lies over another that a wider search found at its site."}, {"note": "Its form leaves a lasting rearrangement of the film.", "r²SCAN": 10.9, "LAK": 11.0, "HSE06": 11.5}, {"note": "Its form lies over another that a wider search found at its site."}, {"r²SCAN": 24.5, "LAK": 24.8, "HSE06": 25.6}, {"r²SCAN": 61.1, "LAK": 61.0, "HSE06": 63.6}, {"member": "cell 2, site 166, Ga 56 (4 O)", "r²SCAN": 20.1, "LAK": 20.2, "HSE06": 20.9}, {"member": "cell 3, site 121, Ga 50 (4 O)", "note": "Its form lies over another that a wider search found at its site.", "r²SCAN": 14.1, "LAK": 14.2, "HSE06": 14.8}, {"member": "cell 3, site 99, Ga 62 (3 O)", "r²SCAN": 64.5, "LAK": 64.6, "HSE06": 66.8}, {"member": "cell 4, site 120, Ga 48 (4 O)", "note": "Its form leaves a lasting rearrangement of the film.", "r²SCAN": 22.3, "LAK": 22.3, "HSE06": 23.1}, {"member": "cell 5, site 73, Ga 71 (6 O)", "note": "Its form leaves a lasting rearrangement of the film.", "r²SCAN": 18.5, "LAK": 18.6, "HSE06": 19.1}, {"member": "cell 5, site 87, Ga 48 (4 O)", "note": "Its form lies over another that a wider search found at its site.", "r²SCAN": 15.4, "LAK": 15.4, "HSE06": 16.0}, {"member": "cell 6, site 160, Ga 46 (4 O)", "r²SCAN": 34.4, "LAK": 34.4, "HSE06": 35.1}, {"member": "cell 6, site 169, Ga 53 (4 O)", "note": "Its form lies over another that a wider search found at its site.", "r²SCAN": 29.6, "LAK": 29.7, "HSE06": 30.6}, {"member": "cell 6, site 92, Ga 36 (3 O)", "r²SCAN": 62.0, "LAK": 62.0, "HSE06": 64.3}, {"member": "cell 7, site 105, Ga 31 (4 O)", "note": "Its form leaves a lasting rearrangement of the film. Its form lies over another that a wider search found at its site.", "r²SCAN": 24.7, "LAK": 24.7, "HSE06": 25.2}, {"note": "Its form leaves a lasting rearrangement of the film."}, {"member": "cell 7, site 89, Ga 44 (4 O)", "note": "Its form leaves a lasting rearrangement of the film.", "r²SCAN": 33.4, "LAK": 33.4, "HSE06": 34.1}, {"member": "cell 8, site 147, Ga 49 (4 O)", "r²SCAN": 15.8, "LAK": 15.8, "HSE06": 16.3}]}, {"quantity": "the size of ⁷¹Ga's C_Q at a metal with a share of the trapped electrons at charge 0, in MHz", "methods_and_checks": ["Each run begins with a rough one in PBEsol, which in a charged cell gives a BRMIX warning, as it starts from neutral atoms. Every run is a single point at a structure that r²SCAN relaxed in our DFT code, in a cell that a learned potential had quenched. A defect's structure is a minimum from a search about one site. It needn't be the lowest there, nor its charge the stable one. The cell has one defect for about 100 O, and a uniform background cancels any charge. Its O are matched to the perfect film's by the least movement, which also names any vacant site, and a distance from the defect is from the nearest of that site and its H. r²SCAN and LAK are meta-GGAs, and HSE06 is a screened hybrid. A quadrupole coupling, as NMR sees it, is C_Q = eQV_zz/h, where V_zz is the largest principal value in size of the electric field gradient at the nucleus, with the atoms at rest and no spin. η is that tensor's asymmetry, from 0 to 1, and near 1 the sign of C_Q means little. Phys. 116, 1328, 2018), the last good to 8%. The cores are frozen, so their polarisation is left out. The atoms described are any H, any hydroxyl's O, the nearest metal to any H on metal and, where electrons are trapped, the nearby metal or pair of metals whose spheres gain most s electrons in r²SCAN. Beside an H, those must also match the metals that hold the electrons in our DFT code. If that leaves no O or no metal, the most changed one is added, which is that within 4 Å whose 1s level the defect moves most, up or down. In, Ga and Zn count as bonded to O within 2.65, 2.35 and 2.5 Å, and to H within 2.45, 2.2 and 2.25, and H to O within 1.3. Against PySCF's r²SCAN with all electrons in 11 small molecules, the gradients at In, Ga and Zn were on average 10 to 12% too small with the usual potentials, and 2 to 4% with semicore ones, which free the next s and p shells. With either they were about 4% too small at O, and 3% too large at H. In four cells of amorphous InGaZnO₄, semicore potentials raised In's by 10%, Ga's by 9% and Zn's by 4%. No value here is corrected for that. In five defects' cells with the usual potentials, a cutoff of 600 eV or four k-points moved an element's in r²SCAN by under 1% on average. No larger cell was tried, and no second code has repeated a film. Against seven measured couplings of Zn, Ga and O in crystalline oxides and hydroxides, r²SCAN's median miss was 20%, which misses our bar of 15%, LAK's 20% and HSE06's 18%. r²SCAN's were 20 to 26% too small at three Ga, 43% at the one Zn, and up to 17% too large at three O. With semicore potentials, which we tried afterwards, its median miss was 18%. We found none at In or H, or in a film."], "members": [{"member": "cell 1, site 135, Ga 64 (4 O)", "r²SCAN": 17.9, "LAK": 19.2, "HSE06": 18.3}, {"r²SCAN": 16.0, "LAK": 17.3, "HSE06": 16.6}, {"r²SCAN": 16.4, "LAK": 17.3, "HSE06": 17.1}, {"LAK": 19.9, "HSE06": 19.7}, {"r²SCAN": 23.1, "LAK": 23.7, "HSE06": 23.8}, {"r²SCAN": 15.8, "LAK": 17.1, "HSE06": 16.5}, {"r²SCAN": 22.7, "LAK": 23.2, "HSE06": 23.3}, {"member": "cell 2, site 166, Ga 51 (3 O)", "r²SCAN": 9.4, "LAK": 10.2}, {"member": "cell 2, site 166, Ga 56 (3 O)", "r²SCAN": 26.8, "LAK": 28.6, "HSE06": 28.0}, {"member": "cell 3, site 121, Ga 48 (3 O)", "r²SCAN": 14.8, "LAK": 16.0, "HSE06": 15.3}, {"member": "cell 3, site 88, Ga 46 (3 O)", "r²SCAN": 22.9, "LAK": 24.7, "HSE06": 23.8}, {"member": "cell 3, site 99, Ga 62 (3 O)", "r²SCAN": 22.6, "LAK": 24.1, "HSE06": 23.7}, {"member": "cell 4, site 100, Ga 38 (3 O)", "r²SCAN": 15.4, "LAK": 16.4, "HSE06": 16.2}, {"member": "cell 4, site 116, Ga 69 (3 O)", "r²SCAN": 15.1, "LAK": 16.1, "HSE06": 15.8}, {"member": "cell 4, site 120, Ga 32 (3 O)", "r²SCAN": 26.6, "LAK": 28.1, "HSE06": 27.7}, {"member": "cell 4, site 120, Ga 37 (3 O)", "r²SCAN": 11.3, "LAK": 12.4, "HSE06": 12.0}, {"member": "cell 4, site 93, Ga 43 (3 O)", "note": "Its form leaves a lasting rearrangement of the film.", "r²SCAN": 16.3, "LAK": 17.6, "HSE06": 16.9}, {"member": "cell 5, site 73, Ga 40 (3 O)", "r²SCAN": 28.9, "LAK": 30.7}, {"member": "cell 5, site 80, Ga 41 (4 O)"}, {"member": "cell 5, site 87, Ga 69 (3 O)", "r²SCAN": 22.9, "LAK": 23.6, "HSE06": 23.5}, {"member": "cell 5, site 92, Ga 24 (3 O)", "r²SCAN": 19.6, "LAK": 20.2, "HSE06": 20.4}, {"member": "cell 6, site 135, Ga 31 (3 O)", "r²SCAN": 23.7, "LAK": 24.7, "HSE06": 24.3}, {"member": "cell 6, site 160, Ga 47 (3 O)", "r²SCAN": 13.0, "LAK": 14.4}, {"member": "cell 6, site 160, Ga 64 (4 O)", "r²SCAN": 16.8, "LAK": 18.3, "HSE06": 17.6}, {"member": "cell 6, site 169, Ga 53 (3 O)", "note": "Its form leaves a lasting rearrangement of the film.", "LAK": 31.8, "HSE06": 31.7}, {"member": "cell 6, site 169, Ga 70 (3 O)", "note": "Its form leaves a lasting rearrangement of the film.", "r²SCAN": 28.5, "LAK": 30.3, "HSE06": 29.8}, {"member": "cell 6, site 92, Ga 32 (3 O)", "r²SCAN": 25.9, "LAK": 26.8, "HSE06": 26.7}, {"member": "cell 6, site 92, Ga 36 (3 O)", "r²SCAN": 31.4, "LAK": 32.2, "HSE06": 32.6}, {"member": "cell 7, site 105, Ga 57 (3 O)", "r²SCAN": 10.4, "LAK": 11.2, "HSE06": 11.0}, {"member": "cell 7, site 105, Ga 68 (3 O)", "LAK": 33.6, "HSE06": 33.9}, {"r²SCAN": 15.6, "LAK": 17.3, "HSE06": 16.0}, {"member": "cell 7, site 89, Ga 44 (3 O)", "note": "Its form leaves a lasting rearrangement of the film.", "r²SCAN": 21.2, "LAK": 23.0, "HSE06": 22.3}, {"member": "cell 7, site 89, Ga 70 (3 O)", "note": "Its form leaves a lasting rearrangement of the film.", "r²SCAN": 29.6, "LAK": 31.0, "HSE06": 30.6}, {"member": "cell 8, site 115, Ga 59 (3 O)", "r²SCAN": 19.5, "LAK": 20.3, "HSE06": 19.9}, {"member": "cell 8, site 147, Ga 49 (4 O)", "note": "Its form is shallow in r²SCAN, and may ionise in a larger cell.", "r²SCAN": 6.5, "LAK": 6.6, "HSE06": 6.6}, {"member": "cell 8, site 72, Ga 42 (4 O)", "r²SCAN": 14.4, "LAK": 16.2, "HSE06": 14.9}, {"member": "cell 8, site 95, Ga 41 (3 O)", "r²SCAN": 34.8, "LAK": 36.7, "HSE06": 35.9}]}, {"quantity": "the size of ¹¹⁵In's C_Q at a metal with a share of the trapped electrons at charge 0, in MHz", "methods_and_checks": ["Each run begins with a rough one in PBEsol, which in a charged cell gives a BRMIX warning, as it starts from neutral atoms. Every run is a single point at a structure that r²SCAN relaxed in our DFT code, in a cell that a learned potential had quenched. A defect's structure is a minimum from a search about one site. It needn't be the lowest there, nor its charge the stable one. The cell has one defect for about 100 O, and a uniform background cancels any charge. Its O are matched to the perfect film's by the least movement, which also names any vacant site, and a distance from the defect is from the nearest of that site and its H. r²SCAN and LAK are meta-GGAs, and HSE06 is a screened hybrid. A quadrupole coupling, as NMR sees it, is C_Q = eQV_zz/h, where V_zz is the largest principal value in size of the electric field gradient at the nucleus, with the atoms at rest and no spin. η is that tensor's asymmetry, from 0 to 1, and near 1 the sign of C_Q means little. Phys. 116, 1328, 2018), the last good to 8%. The cores are frozen, so their polarisation is left out. The atoms described are any H, any hydroxyl's O, the nearest metal to any H on metal and, where electrons are trapped, the nearby metal or pair of metals whose spheres gain most s electrons in r²SCAN. Beside an H, those must also match the metals that hold the electrons in our DFT code. If that leaves no O or no metal, the most changed one is added, which is that within 4 Å whose 1s level the defect moves most, up or down. In, Ga and Zn count as bonded to O within 2.65, 2.35 and 2.5 Å, and to H within 2.45, 2.2 and 2.25, and H to O within 1.3. Against PySCF's r²SCAN with all electrons in 11 small molecules, the gradients at In, Ga and Zn were on average 10 to 12% too small with the usual potentials, and 2 to 4% with semicore ones, which free the next s and p shells. With either they were about 4% too small at O, and 3% too large at H. In four cells of amorphous InGaZnO₄, semicore potentials raised In's by 10%, Ga's by 9% and Zn's by 4%. No value here is corrected for that. In five defects' cells with the usual potentials, a cutoff of 600 eV or four k-points moved an element's in r²SCAN by under 1% on average. No larger cell was tried, and no second code has repeated a film. Against seven measured couplings of Zn, Ga and O in crystalline oxides and hydroxides, r²SCAN's median miss was 20%, which misses our bar of 15%, LAK's 20% and HSE06's 18%. r²SCAN's were 20 to 26% too small at three Ga, 43% at the one Zn, and up to 17% too large at three O. With semicore potentials, which we tried afterwards, its median miss was 18%. We found none at In or H, or in a film."], "members": [{"member": "cell 1, site 135, In 16 (4 O)", "r²SCAN": 357.0, "LAK": 359.0, "HSE06": 377.0}, {"note": "Its form leaves a lasting rearrangement of the film."}, {"r²SCAN": 473.0, "LAK": 475.0, "HSE06": 502.0}, {"r²SCAN": 492.0, "LAK": 493.0, "HSE06": 523.0}, {"r²SCAN": 262.0, "LAK": 272.0, "HSE06": 280.0}, {"member": "cell 2, site 159, In 17 (3 O)", "r²SCAN": 258.0, "LAK": 250.0, "HSE06": 265.0}, {"member": "cell 2, site 159, In 20 (4 O)", "r²SCAN": 303.0, "LAK": 293.0, "HSE06": 318.0}, {"r²SCAN": 363.0, "LAK": 374.0, "HSE06": 387.0}, {"member": "cell 3, site 121, In 18 (5 O)", "r²SCAN": 218.0, "LAK": 217.0, "HSE06": 225.0}, {"member": "cell 3, site 88, In 5 (4 O)", "r²SCAN": 242.0, "LAK": 257.0, "HSE06": 259.0}, {"member": "cell 4, site 100, In 13 (3 O)", "r²SCAN": 267.0, "LAK": 274.0, "HSE06": 287.0}, {"member": "cell 4, site 116, In 22 (4 O)", "r²SCAN": 364.0, "LAK": 371.0, "HSE06": 386.0}, {"member": "cell 4, site 93, In 6 (3 O)", "note": "Its form leaves a lasting rearrangement of the film.", "r²SCAN": 336.0, "HSE06": 357.0}, {"member": "cell 5, site 73, In 1 (5 O)", "r²SCAN": 386.0, "LAK": 392.0, "HSE06": 414.0}, {"member": "cell 5, site 80, In 20 (4 O)"}, {"member": "cell 5, site 87, In 12 (4 O)", "r²SCAN": 358.0, "LAK": 358.0, "HSE06": 376.0}, {"member": "cell 5, site 92, In 21 (4 O)", "r²SCAN": 245.0, "LAK": 254.0, "HSE06": 262.0}, {"member": "cell 6, site 135, In 5 (4 O)", "LAK": 202.0, "HSE06": 213.0}, {"r²SCAN": 479.0, "LAK": 488.0, "HSE06": 497.0}, {"r²SCAN": 383.0, "LAK": 390.0, "HSE06": 408.0}, {"member": "cell 8, site 115, In 19 (5 O)", "r²SCAN": 301.0, "LAK": 312.0, "HSE06": 322.0}, {"member": "cell 8, site 147, In 13 (4 O)", "note": "Its form is shallow in r²SCAN, and may ionise in a larger cell.", "r²SCAN": 232.0, "LAK": 246.0, "HSE06": 261.0}, {"member": "cell 8, site 72, In 5 (4 O)", "r²SCAN": 234.0, "LAK": 237.0, "HSE06": 248.0}, {"member": "cell 8, site 95, In 16 (4 O)", "r²SCAN": 217.0, "LAK": 226.0, "HSE06": 234.0}]}, {"quantity": "the size of ¹⁷O's C_Q at the most changed O within 4 Å at charge +2, in MHz", "methods_and_checks": ["Each run begins with a rough one in PBEsol, which in a charged cell gives a BRMIX warning, as it starts from neutral atoms. Every run is a single point at a structure that r²SCAN relaxed in our DFT code, in a cell that a learned potential had quenched. A defect's structure is a minimum from a search about one site. It needn't be the lowest there, nor its charge the stable one. The cell has one defect for about 100 O, and a uniform background cancels any charge. Its O are matched to the perfect film's by the least movement, which also names any vacant site, and a distance from the defect is from the nearest of that site and its H. r²SCAN and LAK are meta-GGAs, and HSE06 is a screened hybrid. A quadrupole coupling, as NMR sees it, is C_Q = eQV_zz/h, where V_zz is the largest principal value in size of the electric field gradient at the nucleus, with the atoms at rest and no spin. η is that tensor's asymmetry, from 0 to 1, and near 1 the sign of C_Q means little. Phys. 116, 1328, 2018), the last good to 8%. The cores are frozen, so their polarisation is left out. The atoms described are any H, any hydroxyl's O, the nearest metal to any H on metal and, where electrons are trapped, the nearby metal or pair of metals whose spheres gain most s electrons in r²SCAN. Beside an H, those must also match the metals that hold the electrons in our DFT code. If that leaves no O or no metal, the most changed one is added, which is that within 4 Å whose 1s level the defect moves most, up or down. In, Ga and Zn count as bonded to O within 2.65, 2.35 and 2.5 Å, and to H within 2.45, 2.2 and 2.25, and H to O within 1.3. Against PySCF's r²SCAN with all electrons in 11 small molecules, the gradients at In, Ga and Zn were on average 10 to 12% too small with the usual potentials, and 2 to 4% with semicore ones, which free the next s and p shells. With either they were about 4% too small at O, and 3% too large at H. In four cells of amorphous InGaZnO₄, semicore potentials raised In's by 10%, Ga's by 9% and Zn's by 4%. No value here is corrected for that. In five defects' cells with the usual potentials, a cutoff of 600 eV or four k-points moved an element's in r²SCAN by under 1% on average. No larger cell was tried, and no second code has repeated a film. Against seven measured couplings of Zn, Ga and O in crystalline oxides and hydroxides, r²SCAN's median miss was 20%, which misses our bar of 15%, LAK's 20% and HSE06's 18%. r²SCAN's were 20 to 26% too small at three Ga, 43% at the one Zn, and up to 17% too large at three O. With semicore potentials, which we tried afterwards, its median miss was 18%. We found none at In or H, or in a film."], "members": [{"note": "Its form leaves a lasting rearrangement of the film. Its form lies over another that a wider search found at its site.", "r²SCAN": 0.58, "LAK": 0.66, "HSE06": 0.49}, {"r²SCAN": 0.49, "LAK": 0.58, "HSE06": 0.4}, {"note": "Its form leaves a lasting rearrangement of the film. Its form lies over another that a wider search found at its site.", "r²SCAN": 3.07, "LAK": 2.98, "HSE06": 3.13}, {"note": "Its form lies over another that a wider search found at its site."}, {"note": "Its form leaves a lasting rearrangement of the film.", "LAK": 5.6, "HSE06": 6.15}, {"note": "Its form lies over another that a wider search found at its site."}, {"note": "Its form lies over another that a wider search found at its site.", "r²SCAN": 6.73, "LAK": 6.4, "HSE06": 6.92}, {"r²SCAN": 4.54, "LAK": 4.29, "HSE06": 4.69}, {"member": "cell 2, site 159, O 82 (InGa2)", "note": "Its form leaves a lasting rearrangement of the film.", "r²SCAN": 4.53, "LAK": 4.26, "HSE06": 4.71}, {"r²SCAN": 1.92, "LAK": 1.76, "HSE06": 2.06}, {"r²SCAN": 6.63, "LAK": 6.28, "HSE06": 6.8}, {"member": "cell 3, site 121, O 94 (InGa2)", "note": "Its form lies over another that a wider search found at its site.", "r²SCAN": 6.07}, {"member": "cell 3, site 121, from a later search, O 76 (InGa2)", "r²SCAN": 2.94, "LAK": 2.69, "HSE06": 3.13}, {"note": "Its form leaves a lasting rearrangement of the film.", "r²SCAN": 5.23, "LAK": 4.83, "HSE06": 5.47}, {"member": "cell 3, site 99, O 106 (InGa2)", "r²SCAN": 6.22, "LAK": 5.92, "HSE06": 6.38}, {"member": "cell 4, site 100, O 145 (In2Ga)", "note": "Its form leaves a lasting rearrangement of the film. Its form lies over another that a wider search found at its site.", "r²SCAN": 7.22, "LAK": 6.75, "HSE06": 7.44}, {"member": "cell 4, site 116, O 157 (In2Ga)", "note": "Its form leaves a lasting rearrangement of the film.", "LAK": 4.83, "HSE06": 5.54}, {"member": "cell 4, site 120, O 162 (Ga3)", "note": "Its form leaves a lasting rearrangement of the film.", "r²SCAN": 6.05, "LAK": 5.57, "HSE06": 6.29}, {"note": "Its form leaves a lasting rearrangement of the film."}, {"member": "cell 5, site 73, O 96 (In2Ga)", "note": "Its form leaves a lasting rearrangement of the film.", "r²SCAN": 4.44, "LAK": 4.2, "HSE06": 4.65}, {"member": "cell 5, site 80, O 136 (In3Ga)", "note": "Its form leaves a lasting rearrangement of the film.", "r²SCAN": 1.67, "LAK": 1.62, "HSE06": 1.73}, {"member": "cell 5, site 87, O 139 (InGa2)", "note": "Its form lies over another that a wider search found at its site.", "r²SCAN": 4.7, "LAK": 4.35, "HSE06": 4.96}, {"member": "cell 5, site 87, from a later search, O 105 (Ga3)", "r²SCAN": 6.01, "LAK": 5.63, "HSE06": 6.21}, {"member": "cell 5, site 92, O 105 (Ga3)", "r²SCAN": 5.05, "LAK": 4.64, "HSE06": 5.3}, {"member": "cell 6, site 135, O 154 (InGa2)", "r²SCAN": 5.25, "LAK": 5.04, "HSE06": 5.38}, {"member": "cell 6, site 160, O 145 (InGa2)", "r²SCAN": 5.31, "LAK": 5.03, "HSE06": 5.47}, {"member": "cell 6, site 169, O 157 (InGa2)", "note": "Its form lies over another that a wider search found at its site.", "r²SCAN": 5.8, "LAK": 5.57, "HSE06": 5.91}, {"member": "cell 6, site 92, O 146 (In2Ga)", "r²SCAN": 6.84, "LAK": 6.57, "HSE06": 7.0}, {"member": "cell 7, site 105, O 147 (Ga3)", "note": "Its form leaves a lasting rearrangement of the film. Its form lies over another that a wider search found at its site.", "r²SCAN": 6.39, "LAK": 6.1, "HSE06": 6.6}, {"note": "Its form lies over another that a wider search found at its site.", "r²SCAN": 1.65, "LAK": 1.49, "HSE06": 1.76}, {"note": "Its form leaves a lasting rearrangement of the film. Its form lies over another that a wider search found at its site."}, {"note": "Its form leaves a lasting rearrangement of the film."}, {"member": "cell 7, site 89, O 114 (Ga3)", "note": "Its form leaves a lasting rearrangement of the film.", "r²SCAN": 6.89, "LAK": 6.56, "HSE06": 7.06}, {"member": "cell 8, site 115, O 139 (Ga2)", "note": "Its form leaves a lasting rearrangement of the film.", "r²SCAN": 5.77, "LAK": 5.45, "HSE06": 5.99}, {"member": "cell 8, site 147, O 116 (Ga3)", "LAK": 5.6, "HSE06": 6.16}, {"member": "cell 8, site 95, O 106 (InGa2)", "r²SCAN": 5.0, "LAK": 4.65, "HSE06": 5.22}]}, {"quantity": "the size of ¹⁷O's C_Q at the most changed O within 4 Å at charge 0, in MHz", "methods_and_checks": ["Each run begins with a rough one in PBEsol, which in a charged cell gives a BRMIX warning, as it starts from neutral atoms. Every run is a single point at a structure that r²SCAN relaxed in our DFT code, in a cell that a learned potential had quenched. A defect's structure is a minimum from a search about one site. It needn't be the lowest there, nor its charge the stable one. The cell has one defect for about 100 O, and a uniform background cancels any charge. Its O are matched to the perfect film's by the least movement, which also names any vacant site, and a distance from the defect is from the nearest of that site and its H. r²SCAN and LAK are meta-GGAs, and HSE06 is a screened hybrid. A quadrupole coupling, as NMR sees it, is C_Q = eQV_zz/h, where V_zz is the largest principal value in size of the electric field gradient at the nucleus, with the atoms at rest and no spin. η is that tensor's asymmetry, from 0 to 1, and near 1 the sign of C_Q means little. Phys. 116, 1328, 2018), the last good to 8%. The cores are frozen, so their polarisation is left out. The atoms described are any H, any hydroxyl's O, the nearest metal to any H on metal and, where electrons are trapped, the nearby metal or pair of metals whose spheres gain most s electrons in r²SCAN. Beside an H, those must also match the metals that hold the electrons in our DFT code. If that leaves no O or no metal, the most changed one is added, which is that within 4 Å whose 1s level the defect moves most, up or down. In, Ga and Zn count as bonded to O within 2.65, 2.35 and 2.5 Å, and to H within 2.45, 2.2 and 2.25, and H to O within 1.3. Against PySCF's r²SCAN with all electrons in 11 small molecules, the gradients at In, Ga and Zn were on average 10 to 12% too small with the usual potentials, and 2 to 4% with semicore ones, which free the next s and p shells. With either they were about 4% too small at O, and 3% too large at H. In four cells of amorphous InGaZnO₄, semicore potentials raised In's by 10%, Ga's by 9% and Zn's by 4%. No value here is corrected for that. In five defects' cells with the usual potentials, a cutoff of 600 eV or four k-points moved an element's in r²SCAN by under 1% on average. No larger cell was tried, and no second code has repeated a film. Against seven measured couplings of Zn, Ga and O in crystalline oxides and hydroxides, r²SCAN's median miss was 20%, which misses our bar of 15%, LAK's 20% and HSE06's 18%. r²SCAN's were 20 to 26% too small at three Ga, 43% at the one Zn, and up to 17% too large at three O. With semicore potentials, which we tried afterwards, its median miss was 18%. We found none at In or H, or in a film."], "members": [{"member": "cell 1, site 135, O 147 (InGa2)", "LAK": 4.53, "HSE06": 5.09}, {"note": "Its form leaves a lasting rearrangement of the film."}, {"r²SCAN": 4.17, "LAK": 3.91, "HSE06": 4.36}, {"r²SCAN": 5.05, "LAK": 4.78}, {"r²SCAN": 5.99, "LAK": 5.63}, {"r²SCAN": 2.71, "LAK": 2.51}, {"member": "cell 2, site 159, O 146 (InGa2)", "r²SCAN": 3.5, "LAK": 3.22, "HSE06": 3.67}, {"r²SCAN": 5.17, "LAK": 4.78, "HSE06": 5.44}, {"member": "cell 2, site 166, O 95 (Ga3)", "r²SCAN": 5.79, "HSE06": 5.94}, {"member": "cell 3, site 121, O 84 (InGa2)", "r²SCAN": 4.95, "LAK": 4.65, "HSE06": 5.13}, {"r²SCAN": 4.49, "LAK": 4.17, "HSE06": 4.67}, {"member": "cell 3, site 99, O 156 (InGa2)", "r²SCAN": 4.46, "LAK": 4.19, "HSE06": 4.64}, {"member": "cell 4, site 100, O 145 (InGa)", "r²SCAN": 7.39, "LAK": 6.86, "HSE06": 7.74}, {"member": "cell 4, site 116, O 136 (InGa2)", "r²SCAN": 4.8, "LAK": 4.48, "HSE06": 4.97}, {"member": "cell 4, site 120, O 162 (Ga3)", "r²SCAN": 5.41, "LAK": 4.96}, {"member": "cell 4, site 93, O 78 (In2Ga)", "note": "Its form leaves a lasting rearrangement of the film.", "r²SCAN": 2.8, "LAK": 2.69, "HSE06": 2.87}, {"member": "cell 5, site 73, O 96 (In3Ga)", "r²SCAN": 2.11, "LAK": 2.03, "HSE06": 2.3}, {"LAK": 3.0}, {"member": "cell 5, site 87, O 101 (InGa2)", "r²SCAN": 5.5, "LAK": 5.12, "HSE06": 5.73}, {"member": "cell 5, site 92, O 105 (Ga3)", "r²SCAN": 4.84, "LAK": 4.44, "HSE06": 5.04}, {"member": "cell 6, site 135, O 123 (In2Ga)", "r²SCAN": 4.4, "LAK": 4.06, "HSE06": 4.61}, {"member": "cell 6, site 160, O 120 (InGa2)", "r²SCAN": 4.15, "LAK": 3.95, "HSE06": 4.26}, {"member": "cell 6, site 169, O 83 (InGa2)", "note": "Its form leaves a lasting rearrangement of the film.", "r²SCAN": 6.92, "LAK": 6.53, "HSE06": 7.09}, {"member": "cell 6, site 92, O 143 (InGa2)", "r²SCAN": 5.45, "LAK": 5.12, "HSE06": 5.64}, {"member": "cell 7, site 105, O 144 (In2Ga)", "r²SCAN": 3.41, "LAK": 3.24, "HSE06": 3.55}, {"r²SCAN": 1.71, "LAK": 1.6, "HSE06": 1.84}, {"r²SCAN": 3.18, "LAK": 2.97, "HSE06": 3.35}, {"member": "cell 7, site 89, O 119 (InGa2)", "note": "Its form leaves a lasting rearrangement of the film.", "r²SCAN": 4.6, "LAK": 4.24, "HSE06": 4.85}, {"member": "cell 8, site 115, O 143 (In2Ga)", "r²SCAN": 6.23, "LAK": 5.84, "HSE06": 6.39}, {"member": "cell 8, site 147, O 92 (InGa2)", "note": "Its form is shallow in r²SCAN, and may ionise in a larger cell.", "r²SCAN": 5.24, "LAK": 4.99, "HSE06": 5.37}, {"r²SCAN": 6.16, "LAK": 5.67, "HSE06": 6.44}, {"member": "cell 8, site 95, O 106 (Ga2)", "r²SCAN": 4.18, "LAK": 3.91, "HSE06": 4.33}]}, {"quantity": "the size of ¹¹⁵In's C_Q at the most changed metal within 4 Å at charge +2, in MHz", "methods_and_checks": ["Each run begins with a rough one in PBEsol, which in a charged cell gives a BRMIX warning, as it starts from neutral atoms. Every run is a single point at a structure that r²SCAN relaxed in our DFT code, in a cell that a learned potential had quenched. A defect's structure is a minimum from a search about one site. It needn't be the lowest there, nor its charge the stable one. The cell has one defect for about 100 O, and a uniform background cancels any charge. Its O are matched to the perfect film's by the least movement, which also names any vacant site, and a distance from the defect is from the nearest of that site and its H. r²SCAN and LAK are meta-GGAs, and HSE06 is a screened hybrid. A quadrupole coupling, as NMR sees it, is C_Q = eQV_zz/h, where V_zz is the largest principal value in size of the electric field gradient at the nucleus, with the atoms at rest and no spin. η is that tensor's asymmetry, from 0 to 1, and near 1 the sign of C_Q means little. Phys. 116, 1328, 2018), the last good to 8%. The cores are frozen, so their polarisation is left out. The atoms described are any H, any hydroxyl's O, the nearest metal to any H on metal and, where electrons are trapped, the nearby metal or pair of metals whose spheres gain most s electrons in r²SCAN. Beside an H, those must also match the metals that hold the electrons in our DFT code. If that leaves no O or no metal, the most changed one is added, which is that within 4 Å whose 1s level the defect moves most, up or down. In, Ga and Zn count as bonded to O within 2.65, 2.35 and 2.5 Å, and to H within 2.45, 2.2 and 2.25, and H to O within 1.3. Against PySCF's r²SCAN with all electrons in 11 small molecules, the gradients at In, Ga and Zn were on average 10 to 12% too small with the usual potentials, and 2 to 4% with semicore ones, which free the next s and p shells. With either they were about 4% too small at O, and 3% too large at H. In four cells of amorphous InGaZnO₄, semicore potentials raised In's by 10%, Ga's by 9% and Zn's by 4%. No value here is corrected for that. In five defects' cells with the usual potentials, a cutoff of 600 eV or four k-points moved an element's in r²SCAN by under 1% on average. No larger cell was tried, and no second code has repeated a film. Against seven measured couplings of Zn, Ga and O in crystalline oxides and hydroxides, r²SCAN's median miss was 20%, which misses our bar of 15%, LAK's 20% and HSE06's 18%. r²SCAN's were 20 to 26% too small at three Ga, 43% at the one Zn, and up to 17% too large at three O. With semicore potentials, which we tried afterwards, its median miss was 18%. We found none at In or H, or in a film."], "members": [{"note": "Its form lies over another that a wider search found at its site.", "r²SCAN": 127.0, "HSE06": 132.0}, {"member": "cell 2, site 159, In 15 (4 O)", "note": "Its form leaves a lasting rearrangement of the film.", "r²SCAN": 189.0, "LAK": 187.0}, {"member": "cell 3, site 121, from a later search, In 11 (5 O)", "r²SCAN": 359.0, "LAK": 356.0, "HSE06": 380.0}, {"note": "Its form leaves a lasting rearrangement of the film.", "r²SCAN": 296.0, "LAK": 293.0, "HSE06": 312.0}, {"member": "cell 3, site 88, In 5 (5 O)"}, {"member": "cell 4, site 100, In 13 (5 O)", "note": "Its form leaves a lasting rearrangement of the film. Its form lies over another that a wider search found at its site.", "r²SCAN": 245.0, "LAK": 241.0, "HSE06": 257.0}, {"member": "cell 4, site 116, In 18 (5 O)", "note": "Its form leaves a lasting rearrangement of the film.", "r²SCAN": 240.0, "LAK": 236.0, "HSE06": 253.0}, {"member": "cell 4, site 93, In 6 (5 O)", "note": "Its form leaves a lasting rearrangement of the film."}, {"member": "cell 5, site 80, In 23 (5 O)", "note": "Its form leaves a lasting rearrangement of the film.", "r²SCAN": 260.0, "LAK": 257.0, "HSE06": 275.0}, {"member": "cell 5, site 87, from a later search, In 15 (5 O)", "r²SCAN": 206.0, "LAK": 204.0, "HSE06": 219.0}, {"member": "cell 5, site 92, In 21 (5 O)", "r²SCAN": 224.0, "LAK": 222.0, "HSE06": 237.0}, {"member": "cell 6, site 135, In 16 (5 O)", "r²SCAN": 288.0, "LAK": 286.0, "HSE06": 305.0}, {"note": "Its form lies over another that a wider search found at its site.", "r²SCAN": 310.0, "LAK": 305.0, "HSE06": 326.0}, {"note": "Its form leaves a lasting rearrangement of the film. Its form lies over another that a wider search found at its site."}, {"member": "cell 8, site 115, In 19 (5 O)", "note": "Its form leaves a lasting rearrangement of the film.", "r²SCAN": 163.0, "LAK": 158.0, "HSE06": 173.0}, {"member": "cell 8, site 95, In 19 (6 O)", "r²SCAN": 415.0, "LAK": 412.0, "HSE06": 438.0}]}]}